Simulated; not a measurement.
{"formula": "CaLaMg", "space_group": "I4mm", "property": "a calculation that gave no result", "of": {"calculation": "magnetocrystalline anisotropy", "settings": {"functional": "r2SCAN", "self-consistent": false}}, "method": {"name": "magnetocrystalline anisotropy, for the crystal as relaxed in r²SCAN", "program": "dft"}, "caution": "The crystal's structure or ground state is in some doubt; see the notes after the results.", "structure": {"cell": {"a": 3.796, "c": 14.457}, "sites": [["Ca", "2a", 0, 0, 0], ["La", "2a", 0, 0, 0.2953], ["Mg", "2a", 0, 0, 0.6468]], "relaxed_in": "r²SCAN", "starting_structure": "a calculated one from the Alexandria database"}, "ground_state": {"method": "r²SCAN", "program": "dft", "energy_above_hull_meV_per_atom": 59, "magnetic_order": "antiferromagnetic", "kind_of_order_is_decided_in_this_method": false}, "notes_on_the_results": {"notes": ["The anisotropy is not settled, since the spins' response to spin–orbit coupling could not be solved.", "The remaining notes are on the crystal's structure and ground state.", "Another structure of this formula, one from Alexandria in space group P4/nmm, lies 33 meV per atom below the crystal.", "The magnetic order is undecided, since the lowest states are too close to rank with confidence. Only some starts reach its moments, and DFT often gives such a metal moments that the real one lacks, so this one's may not be real."]}, "run_times": {"this_calculation": ["r²SCAN single point with force-theorem magnetic anisotropy, stopped by an error (6 atoms, 200 k-points, spin-polarised): 44 s on 16 vCPUs (Intel Xeon)."]}}